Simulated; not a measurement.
{"formula": "Rb2ThMo3O12", "space_group": "C2/c", "property": "dielectric response", "method": {"name": "r²SCAN perturbation theory, at 0 K", "program": "dft", "known_error": "In our tests against measurements, in r²SCAN, electronic permittivities under 5, in transition metals' compounds, were typically 10% off (4 crystals), and static ones under 20 were 4% off (85, mostly measured at room temperature)."}, "notes": ["The indices and the reflectance, at normal incidence, hold well below the gap and above the vibrations, and the polarisability is by Clausius and Mossotti's relation. A single permittivity is a mean over directions, and the single index and the reflectance follow from the mean electronic permittivity. The principal indices are listed lowest first, and the birefringence is their spread.", "Tensors have x along a and y in the plane of a and b, and a Born tensor is that of the atom at its site's listed position, with a row for each direction of the field. An element's sites are numbered in the structure's order.", "The listed frequencies are harmonic, at Γ and transverse, with each degenerate set given once. Stability away from Γ wasn't calculated.", "The values leave out spin–orbit coupling.", "The remaining notes are on the crystal's structure and ground state.", "In a wide-gap oxide of Ti, V, Nb, Ta, Mo or W, the gap in r²SCAN is typically 0 to 15% below the measured edge of absorption, by our tests."], "values": {"static_permittivity": 9.42, "electronic_permittivity": 3.31, "ionic_permittivity": 6.12, "refractive_index": 1.82, "principal_refractive_indices": [1.774, 1.807, 1.874], "birefringence": 0.1, "reflectance_below_the_gap": 0.084, "electronic_polarisability_Å3_per_formula_unit": 30.9, "static_permittivity_tensor": [[8.01, 0, -2.43], [0, 7.5, 0], [-2.43, 0, 12.8]], "electronic_permittivity_tensor": [[3.21, 0, -0.14], [0, 3.27, 0], [-0.14, 0, 3.44]], "born_charges_e": [{"site": "Rb", "mean": 1.45, "tensor": [[1.65, -0.21, 0.01], [-0.22, 1.39, 0.02], [0.16, 0, 1.3]]}, {"site": "Th", "mean": 5.72, "tensor": [[4.95, 0, -1.0], [0, 5.36, 0], [-0.6, 0, 6.84]]}, {"site": "Mo1", "mean": 4.04, "tensor": [[3.41, 0, 0.05], [0, 4.88, 0], [-0.69, 0, 3.84]]}, {"site": "Mo2", "mean": 4.19, "tensor": [[4.08, 0.02, -0.36], [0.19, 3.84, -0.06], [-0.5, -0.38, 4.66]]}, {"site": "O1", "mean": -2.11, "tensor": [[-1.29, -0.64, 0.75], [-0.6, -2.57, 1.5], [0.75, 1.65, -2.47]]}, {"site": "O2", "mean": -2.18, "tensor": [[-1.77, 0.41, -0.75], [0.47, -1.81, 0.2], [-0.98, 0.38, -2.96]]}, {"site": "O3", "mean": -1.4, "tensor": [[-1.34, 0.64, -0.6], [0.99, -1.68, 0.79], [-0.57, 0.54, -1.19]]}, {"site": "O4", "mean": -1.92, "tensor": [[-2.58, -0.46, 1.22], [-0.65, -1.29, 0.52], [1.52, 0.37, -1.89]]}, {"site": "O5", "mean": -1.43, "tensor": [[-1.69, 1.08, 0.66], [0.8, -1.55, -0.49], [0.64, -0.48, -1.06]]}, {"site": "O6", "mean": -1.48, "tensor": [[-1.24, -0.4, -0.46], [-0.46, -1.46, -0.74], [-0.38, -0.88, -1.73]]}], "infrared_active_frequencies_cm-1": [52, 58, 63, 65, 71, 76, 91, 97, 98, 106, 112, 118, 131, 132, 132, 136, 157, 162, 163, 183, 185, 204, 217, 249, 274, 289, 293, 308, 314, 338, 352, 355, 363, 368, 388, 390, 406, 411, 455, 625, 635, 704, 754, 787, 825, 895, 900, 940, 948, 954, 955], "permittivity_that_each_adds": [0.15, 0.85, 0.11, 0.0, 0.07, 0.06, 0.25, 0.0, 0.19, 0.37, 0.04, 0.2, 0.13, 0.09, 0.33, 1.14, 0.09, 0.0, 0.01, 0.08, 0.01, 0.09, 0.0, 0.11, 0.28, 0.11, 0.02, 0.03, 0.0, 0.0, 0.04, 0.06, 0.0, 0.03, 0.02, 0.08, 0.08, 0.0, 0.01, 0.25, 0.05, 0.12, 0.16, 0.2, 0.02, 0.08, 0.05, 0.01, 0.0, 0.01, 0.02], "other_optical_frequencies_cm-1": [42, 55, 59, 66, 70, 72, 75, 82, 89, 93, 94, 97, 106, 107, 126, 130, 134, 139, 151, 155, 169, 171, 178, 184, 219, 224, 241, 270, 290, 307, 311, 313, 342, 350, 353, 368, 377, 389, 397, 401, 407, 408, 668, 679, 705, 750, 803, 858, 896, 897, 918, 953, 958, 972], "highest_polar_longitudinal_frequency_cm-1": 975}, "structure": {"cell": {"a": 18.274, "b": 12.514, "c": 5.38, "beta": 104.75}, "sites": [["Rb", "8f", 0.1676, 0.122, 0.4299], ["Th", "4e", 0, 0.3754, 0.25], ["Mo", "4e", 0, 0.8476, 0.25], ["Mo", "8f", 0.1518, 0.3958, 0.8938], ["O", "8f", 0.0392, 0.2338, 0.5345], ["O", "8f", 0.0713, 0.4603, 0.6476], ["O", "8f", 0.0723, 0.072, 0.9211], ["O", "8f", 0.1056, 0.3203, 0.0951], ["O", "8f", 0.2017, 0.3071, 0.7581], ["O", "8f", 0.2148, 0.4777, 0.1068]], "relaxed_in": "r²SCAN", "starting_structure": "a measured one from the Crystallography Open Database"}, "ground_state": {"method": "r²SCAN", "program": "dft", "energy_above_hull_meV_per_atom": 0, "magnetic_order": "none"}, "notes_on_the_results": {"notes": ["Of the 6.12 that the ions add to the mean permittivity, 1.14 comes from the vibration at 136 cm⁻¹ (kinetic energy 44% Th, 29% O and 19% Mo) and 0.85 from that at 58 cm⁻¹ (54% Rb, 25% O and 17% Mo). The lowest vibration that adds 0.1 or more is at 52 cm⁻¹ (30% O, 27% Rb, 26% Mo and 16% Th), and adds 0.15. The polar vibrations' mean frequency, weighted by what each adds and taken over inverse squares, is 103 cm⁻¹.", "The lowest optical vibration's kinetic energy is 33% Rb, 32% Mo, 23% O and 12% Th, and the highest one's 87% O and 13% Mo.", "The structure's symmetry forbids piezoelectricity."]}, "run_times": {"this_property": ["r²SCAN DFPT Γ-point phonons, permittivity and Born charges with their ground state (36 atoms, 16 k-points, further k-points of its own for the field's response): 79 s on 16 vCPUs (AMD EPYC)."]}}